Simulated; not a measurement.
{"material": "amorphous SiO₂/largely crystalline HfO₂ with an oxide layer of 50% Ca and 50% Sc", "family": "dipole layers between amorphous silica and largely crystalline hafnia", "design": {"dopant": "Sc", "codopant": "Ca", "share": 50}, "added_cations_1e14_per_cm2": {"Ca": 3.63, "Sc": 3.63}, "method": "Learned potentials made this structure. NEP89 quenched the two films, and PET-MAD relaxed them, and then, with every mass set to 25 u, melted the middle of the stack at 5000 K, held it at 3200 K for 4.5 ps, cooled it to 1400 K in 9 ps and then to 100 K, and relaxed it. r²SCAN at 500 eV (PAW, Γ point, dipole correction) then relaxed it for up to 12 steps, towards 0.12 eV/Å. Atoms tagged 0 stayed where the potentials put them, and those tagged 2 moved as one body. The undoped stacks' and crystalline oxides' values were calculated beforehand in the DFT code, with the same PAW files. A threshold shift is the vacuum step of a blank, which is the same stack with a layer of HfO₂, less this stack's.", "check_against_measurements": "This method missed its check: for six elements, differences between mean shifts were 0.32 V off, where 0.25 was allowed and predicting no change gives 0.44. That supports a large change's direction, and not its size. The other quantities are unchecked. No measured shift was compared for Ca. Measured with Sc alone, in other stacks: −0.05 V for a whole film of its oxide, with fixed charge taken out (Adachi et al., ECS Transactions 11(4), 157, 2007).", "limits": "There is no silicon channel, gate metal or fixed charge, and the layer was put at the interface by hand. The potentials have no explicit long-range electrostatics. PET-MAD's energies favour large dipoles more than r²SCAN's do, so it probably exaggerates differences between layers. The slab's free faces can set its gap. The melt's height is fixed by an assumed volume for each oxide, which the added thickness mostly repeats.", "note": "This is one small glass. Its step scatters from glass to glass by 0.6 to 1.2 V, depending on the layer, so only the mean of many is a prediction. A state's shares are as the DFT code divides it among the atoms, and another division would give other shares.", "zero_of_the_shifts": "The blank only adds HfO₂ to HfO₂, which should shift nothing, yet its vacuum step lies 0.26 ± 0.05 V from that of the stack with no layer, for an unknown cause. So the zero of these shifts is unsure by about that much, and those from the blank were mostly more negative than the measured ones.", "threshold_shift_of_all_cells_V": {"mean": -0.496, "standard_error": 0.076, "cells": 128, "mean_from_the_stack_with_no_layer": -0.231}, "r2SCAN": {"vacuum_step_hafnia_less_silica_eV": -1.009, "slab_gap_eV": 4.282, "highest_filled_state_shares": {"O": 0.93, "Si": 0.01, "Hf": 0.02, "Ca": 0.01, "Sc": 0.04}, "lowest_empty_state_shares": {"O": 0.39, "Si": 0.0, "Hf": 0.59, "Ca": 0.0, "Sc": 0.01}, "threshold_shift_V": -0.007, "largest_force_left_eV_per_angstrom": 0.092, "dopants": {"Ca": {"effective_coordination_number": 4.64, "oxygen_bond_angstrom": 2.319, "share_of_its_oxygens_on_Si": 0.6, "share_of_its_oxygens_on_Hf": 0.45}, "Sc": {"effective_coordination_number": 4.93, "oxygen_bond_angstrom": 2.09, "share_of_its_oxygens_on_Si": 0.28, "share_of_its_oxygens_on_Hf": 0.72}}, "Si_O_Si_bridges": 43, "oxygens_on_one_Si": 10, "O_O_bonds": 0}, "structure_from_the_learned_potentials": {"cell_angstrom": [10.5, 10.5, 29.0], "elements": "O Si O O O Si Si Si Si O O Si O O O O Si O O O O O O Si O Si O O O O O Si O O O O Si O O Si O O Si O Si Si O O O Si Si Si Si O Si Si O Si O O O Si Si O O O O O O O O O O Hf O O O Hf Hf Hf O O O Hf O O O O Hf Hf Hf Hf O Hf Hf O O O O O Hf Hf O O O Hf Hf Hf O O O O O O O Hf O O O O O O O Hf O O Hf Hf Hf O O Hf O O O O Hf O O O O O O Hf Ca Sc Sc Sc O Ca O O Sc O O O O O Ca O O Ca", "tags": "100111011111110000011000110101110111101010111000010100011101000001110001222211122121211111112122112221212221222211121112211212122111221122112212111111111111111111", "positions_angstrom": [[3.069, 8.55, 14.177], [4.524, 10.298, 6.016], [1.972, 4.996, 6.562], [3.156, 10.418, 9.968], [2.215, 4.133, 11.146], [1.785, 10.13, 10.799], [3.104, 3.962, 7.132], [9.939, 6.908, 12.431], [5.819, 9.464, 11.352], [1.188, 8.718, 10.243], [8.424, 6.526, 13.053], [8.997, 0.795, 13.795], [2.141, 10.128, 12.416], [6.93, 2.408, 10.016], [4.598, 0.019, 7.654], [3.506, 0.895, 5.352], [0.924, 6.164, 7.027], [7.426, 4.479, 6.409], [9.435, 8.549, 8.726], [0.359, 5.545, 12.498], [8.689, 0.277, 9.907], [1.912, 10.171, 6.957], [0.801, 6.593, 8.596], [9.848, 1.529, 6.36], [10.428, 7.937, 13.53], [6.902, 7.284, 13.199], [3.828, 8.836, 5.791], [9.392, 2.697, 10.91], [4.62, 3.964, 6.465], [0.979, 3.27, 13.444], [4.607, 5.103, 10.797], [0.085, 7.735, 9.558], [3.237, 8.404, 8.31], [5.925, 0.629, 11.602], [5.945, 5.924, 12.883], [4.505, 9.101, 12.175], [3.541, 9.763, 13.264], [7.57, 10.186, 7.609], [5.803, 3.202, 12.288], [2.565, 8.672, 6.836], [7.73, 0.166, 14.589], [9.697, 3.078, 6.766], [5.67, 2.12, 10.979], [6.928, 8.434, 11.96], [5.84, 4.81, 11.761], [2.15, 1.126, 6.235], [9.974, 0.565, 7.673], [9.91, 5.659, 6.643], [6.497, 2.114, 6.996], [3.511, 4.071, 10.168], [7.138, 0.727, 6.425], [9.644, 1.146, 10.902], [8.919, 4.444, 7.114], [8.658, 4.427, 8.733], [4.135, 9.626, 8.938], [7.377, 3.922, 9.573], [5.484, 9.228, 9.778], [1.735, 4.535, 12.716], [6.092, 4.233, 8.611], [9.249, 0.356, 12.287], [2.488, 2.455, 7.131], [8.942, 10.105, 8.491], [6.124, 3.7, 7.068], [1.508, 7.546, 6.353], [8.492, 1.073, 5.58], [7.272, 4.825, 10.937], [0.706, 0.788, 10.554], [9.782, 7.147, 10.843], [3.309, 4.565, 8.597], [6.03, 0.002, 5.48], [0.724, 1.404, 5.503], [4.252, 2.568, 10.299], [3.603, 2.837, 21.83], [5.353, 3.954, 22.111], [0.106, 5.364, 21.629], [5.346, 5.325, 23.58], [10.285, 0.39, 14.726], [5.333, 3.226, 17.891], [7.012, 5.659, 19.521], [7.106, 1.371, 23.22], [7.104, 0.114, 21.639], [9.052, 1.383, 19.496], [1.852, 0.075, 23.592], [0.087, 2.809, 15.265], [7.1, 8.088, 21.822], [5.356, 4.269, 19.876], [1.891, 9.452, 19.94], [0.086, 3.868, 18.116], [8.783, 8.027, 18.245], [3.478, 0.208, 19.494], [2.017, 3.092, 18.261], [0.106, 0.068, 19.54], [3.591, 5.365, 21.629], [8.643, 2.985, 18.296], [8.856, 3.953, 22.114], [8.85, 5.328, 23.581], [1.927, 10.129, 16.116], [5.311, 6.87, 19.855], [8.858, 0.075, 23.591], [5.353, 0.076, 23.594], [5.35, 9.206, 22.121], [3.596, 5.795, 19.401], [3.6, 0.113, 21.637], [1.338, 7.381, 15.706], [0.105, 2.838, 21.832], [3.596, 6.616, 23.215], [1.854, 3.955, 22.118], [0.09, 5.512, 19.459], [0.105, 0.115, 21.633], [0.099, 8.089, 21.824], [5.357, 2.518, 23.64], [1.846, 7.768, 23.644], [8.767, 4.171, 19.984], [5.389, 9.768, 19.922], [7.126, 4.341, 17.845], [3.604, 1.368, 23.22], [5.08, 2.315, 16.148], [8.871, 6.675, 19.794], [1.573, 1.364, 19.199], [1.856, 2.518, 23.648], [5.351, 7.765, 23.642], [9.942, 4.665, 15.313], [6.738, 1.919, 18.627], [7.098, 6.618, 23.21], [3.926, 9.852, 17.772], [7.096, 5.364, 21.625], [10.075, 6.653, 15.62], [8.851, 9.206, 22.117], [0.105, 1.367, 23.221], [8.951, 8.25, 16.077], [3.908, 7.054, 17.712], [7.249, 0.236, 19.53], [7.107, 2.839, 21.827], [8.846, 7.768, 23.641], [7.421, 9.73, 17.806], [1.892, 4.197, 19.99], [1.849, 9.206, 22.118], [3.599, 8.089, 21.83], [1.832, 2.44, 16.313], [1.75, 6.653, 19.37], [1.85, 5.326, 23.591], [8.854, 2.518, 23.647], [8.811, 9.355, 20.01], [0.099, 6.62, 23.214], [1.969, 8.301, 17.669], [3.368, 0.858, 16.204], [1.194, 9.149, 14.622], [5.36, 8.219, 18.282], [10.257, 9.563, 17.872], [4.054, 6.656, 14.772], [3.853, 1.938, 18.55], [6.24, 7.713, 14.549], [8.847, 10.301, 16.312], [10.119, 6.534, 17.639], [4.065, 0.497, 14.172], [3.575, 4.405, 17.864], [2.88, 5.236, 13.538], [9.238, 1.907, 16.68], [9.119, 4.044, 12.535], [8.844, 2.407, 13.965], [7.024, 7.093, 18.012], [6.023, 1.65, 14.29]]}, "structure_after_r2SCAN": {"cell_angstrom": [10.5, 10.5, 29.0], "elements": "O Si O O O Si Si Si Si O O Si O O O O Si O O O O O O Si O Si O O O O O Si O O O O Si O O Si O O Si O Si Si O O O Si Si Si Si O Si Si O Si O O O Si Si O O O O O O O O O O Hf O O O Hf Hf Hf O O O Hf O O O O Hf Hf Hf Hf O Hf Hf O O O O O Hf Hf O O O Hf Hf Hf O O O O O O O Hf O O O O O O O Hf O O Hf Hf Hf O O Hf O O O O Hf O O O O O O Hf Ca Sc Sc Sc O Ca O O Sc O O O O O Ca O O Ca", "tags": "100111011111110000011000110101110111101010111000010100011101000001110001222211122121211111112122112221212221222211121112211212122111221122112212111111111111111111", "positions_angstrom": [[3.033, 8.641, 14.166], [4.524, 10.298, 6.016], [1.972, 4.996, 6.562], [3.151, 10.442, 9.938], [2.212, 4.194, 11.141], [1.775, 10.173, 10.764], [3.104, 3.962, 7.132], [9.936, 6.974, 12.42], [5.8, 9.481, 11.352], [1.181, 8.749, 10.229], [8.425, 6.576, 13.046], [8.981, 0.895, 13.746], [2.127, 10.199, 12.378], [6.909, 2.405, 10.002], [4.598, 0.019, 7.654], [3.506, 0.895, 5.352], [0.924, 6.164, 7.027], [7.426, 4.479, 6.409], [9.435, 8.549, 8.726], [0.392, 5.64, 12.494], [8.678, 0.282, 9.9], [1.912, 10.171, 6.957], [0.801, 6.593, 8.596], [9.848, 1.529, 6.36], [10.409, 8.04, 13.488], [6.886, 7.307, 13.194], [3.828, 8.836, 5.791], [9.357, 2.732, 10.838], [4.62, 3.964, 6.465], [0.939, 3.34, 13.387], [4.611, 5.126, 10.784], [0.09, 7.746, 9.554], [3.237, 8.404, 8.31], [5.9, 0.647, 11.581], [5.968, 5.935, 12.866], [4.48, 9.133, 12.17], [3.52, 9.836, 13.24], [7.57, 10.186, 7.609], [5.788, 3.223, 12.258], [2.565, 8.672, 6.836], [7.704, 0.272, 14.523], [9.697, 3.078, 6.766], [5.646, 2.133, 10.959], [6.911, 8.457, 11.96], [5.845, 4.832, 11.744], [2.15, 1.126, 6.235], [9.974, 0.565, 7.673], [9.91, 5.659, 6.643], [6.497, 2.114, 6.996], [3.505, 4.098, 10.169], [7.138, 0.727, 6.425], [9.643, 1.185, 10.857], [8.919, 4.444, 7.114], [8.658, 4.427, 8.733], [4.135, 9.626, 8.938], [7.383, 3.912, 9.569], [5.471, 9.22, 9.78], [1.739, 4.603, 12.706], [6.092, 4.233, 8.611], [9.277, 0.424, 12.26], [2.488, 2.455, 7.131], [8.942, 10.105, 8.491], [6.124, 3.7, 7.068], [1.508, 7.546, 6.353], [8.492, 1.073, 5.58], [7.274, 4.832, 10.92], [0.699, 0.828, 10.493], [9.775, 7.166, 10.83], [3.309, 4.565, 8.597], [6.03, 0.002, 5.48], [0.724, 1.404, 5.503], [4.226, 2.587, 10.298], [3.584, 3.031, 21.752], [5.334, 4.148, 22.034], [0.087, 5.558, 21.552], [5.328, 5.519, 23.502], [10.26, 0.513, 14.696], [5.317, 3.39, 17.811], [6.995, 5.828, 19.446], [7.087, 1.565, 23.143], [7.085, 0.308, 21.561], [9.032, 1.557, 19.424], [1.833, 0.269, 23.515], [0.061, 2.914, 15.222], [7.082, 8.282, 21.744], [5.328, 4.443, 19.793], [1.867, 9.632, 19.862], [0.065, 4.013, 18.056], [8.771, 8.181, 18.193], [3.455, 0.386, 19.427], [2.005, 3.258, 18.179], [0.087, 0.246, 19.463], [3.572, 5.559, 21.552], [8.616, 3.151, 18.229], [8.838, 4.147, 22.036], [8.831, 5.521, 23.503], [1.922, 10.275, 16.048], [5.284, 7.043, 19.778], [8.84, 0.269, 23.513], [5.335, 0.27, 23.516], [5.332, 9.4, 22.043], [3.584, 5.954, 19.314], [3.581, 0.307, 21.559], [1.301, 7.502, 15.679], [0.087, 3.032, 21.754], [3.578, 6.81, 23.137], [1.835, 4.149, 22.04], [0.076, 5.668, 19.387], [0.086, 0.309, 21.555], [0.08, 8.283, 21.747], [5.338, 2.712, 23.563], [1.827, 7.962, 23.567], [8.739, 4.35, 19.902], [5.372, 9.943, 19.852], [7.102, 4.512, 17.763], [3.586, 1.562, 23.143], [5.082, 2.451, 16.084], [8.859, 6.853, 19.744], [1.559, 1.525, 19.106], [1.837, 2.711, 23.57], [5.332, 7.959, 23.565], [9.946, 4.777, 15.257], [6.714, 2.095, 18.575], [7.079, 6.812, 23.132], [3.906, 10.017, 17.717], [7.077, 5.558, 21.548], [10.046, 6.772, 15.576], [8.832, 9.4, 22.039], [0.086, 1.56, 23.143], [8.948, 8.392, 16.012], [3.901, 7.213, 17.621], [7.23, 0.414, 19.462], [7.088, 3.033, 21.749], [8.828, 7.962, 23.564], [7.389, 9.89, 17.746], [1.886, 4.367, 19.907], [1.83, 9.4, 22.04], [3.58, 8.282, 21.753], [1.814, 2.58, 16.25], [1.735, 6.813, 19.285], [1.831, 5.52, 23.514], [8.836, 2.712, 23.57], [8.795, 9.534, 19.933], [0.08, 6.814, 23.137], [1.967, 8.472, 17.618], [3.356, 1.002, 16.151], [1.155, 9.269, 14.589], [5.343, 8.394, 18.214], [10.234, 9.731, 17.8], [3.977, 6.749, 14.827], [3.833, 2.108, 18.475], [6.205, 7.739, 14.534], [8.796, 10.433, 16.268], [10.072, 6.656, 17.587], [4.057, 0.583, 14.122], [3.564, 4.568, 17.761], [2.892, 5.269, 13.546], [9.191, 2.05, 16.62], [9.166, 4.11, 12.461], [8.814, 2.506, 13.894], [7.014, 7.264, 17.953], [6.007, 1.765, 14.227]]}, "run_times": ["melt and quench of 2 cells with the learned potential PET-MAD, 64 runs (162 atoms): 2,606 to 8,072 s each on 4 vCPUs (AMD EPYC, Intel Xeon).", "r²SCAN relaxation, 128 runs (162 atoms): 84 to 991 s each on 16 vCPUs (AMD EPYC, Intel Xeon).", "HSE06 single point, 4 runs (162 atoms): 425 to 813 s each on 16 vCPUs (AMD EPYC, Intel Xeon)."]}